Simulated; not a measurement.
{"formula": "La2MgZn5", "space_group": "Cmcm", "property": "Bader charges", "method": {"name": "r²SCAN, with Bader's analysis of the density", "program": "our DFT code", "known_error": "In our tests on over 100 crystals, our DFT code's and VASP's mean charges of an element differed by 0.01 e in the median, and by about 0.3 e at most, in perchlorates, where our DFT code's match a calculation with all the electrons."}, "notes": ["Sites are numbered by element in the order of the structure's list, and are given only where an element's atoms differ by 0.05 e or more.", "A Bader charge is not an oxidation state: in a salt it's usually smaller, and in an alloy it also counts how the atoms share the space.", "Our own script averages the atoms' charges, and gives any maximum of the density on a bond between two like atoms of a non-metal or metalloid to those atoms.", "Electrons between the atoms, as in an electride, count as an atom's unless the density has a maximum there."], "values": {"mean_charges_e": {"La": 1.24, "Mg": 0.88, "Zn": -0.67}, "charges_of_unlike_sites_e": {"La1": 1.17, "La2": 1.32, "Zn1": -0.77, "Zn2": -0.41, "Zn3": -0.89}, "mean_basin_volumes_Å3": {"La": 25.8, "Mg": 13.2, "Zn": 21.9}}, "structure": {"cell": {"a": 4.487, "b": 16.892, "c": 9.195}, "sites": [["La", "4a", 0, 0, 0], ["La", "4c", 0, 0.2077, 0.25], ["Mg", "4c", 0, 0.5583, 0.25], ["Zn", "4c", 0, 0.3981, 0.25], ["Zn", "8f", 0, 0.1842, 0.61], ["Zn", "8f", 0, 0.3463, 0.5117]], "relaxed_in": "r²SCAN", "starting_structure": "a calculated one from the Alexandria database"}, "ground_state": {"method": "r²SCAN", "program": "our DFT code", "energy_above_hull_meV_per_atom": 82, "magnetic_order": "none"}, "run_times": {"this_property": ["Our DFT code, r²SCAN single point with Bader charges (16 atoms, 270 k-points): 33 s on 16 vCPUs (Intel Xeon)."]}}